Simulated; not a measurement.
{"formula": "Sr3BiN", "space_group": "Pm-3m", "property": "point defect", "of": {"defect": "C on Bi's site"}, "method": {"name": "HSE06 supercell at one k-point, with the atoms held where r²SCAN+rVV10 left them after a search in PBEsol, and corrected for its size", "program": "VASP 6.6.1, with our DFT code for the band gap and the permittivities, our DFT code for the step to the valence-band top, and pydefect 0.10.1 for the correction", "known_error": "Only two deep acceptors' levels were checked, which were 0.06 and 0.13 eV deeper than measured. Any check of this hybrid's levels against measurement, here or in the notes, used r²SCAN's step from the supercell's highest filled level to the valence-band top. None was repeated with the hybrid's own step, which is used here. That step is calculated in our DFT code, and is taken to be the same in VASP."}, "notes": ["Charges from +1 to −1 were calculated, in a supercell of 50 atoms whose images lie 11.6 Å apart. There, at one mean-value k-point, away from Γ, VASP relaxed eleven defect structures with PBEsol, and then, with r²SCAN+rVV10, the best at each charge that the defect held. A relaxation stops, often at its first step in the second functional, once it is predicted to gain under 4 meV more in the first or 8 meV in the second, and that gain is counted. One that runs out of steps may have up to 50 meV left. The size correction (after Kumagai and Oba) uses a static permittivity of 28.", "Each charge's spin was chosen at a k-point that splits degenerate levels, and in PBEsol unless another came close there, so a higher one may be the true one. Only the nearest neighbours are listed, so longer bonds may be left out.", "The remaining notes are on the crystal's structure and ground state.", "The ground state's two gaps alone don't show whether spin–orbit coupling has inverted the bands.", "Without spin–orbit coupling, the gap in r²SCAN+rVV10 of a compound of Pb, Bi or Po can be far wider than the real one, as it is in PbTe and Bi₂Te₃.", "With spin–orbit coupling a gap in r²SCAN+rVV10 is usually too narrow, unless the bands are inverted, so it needn't be nearer the real one than the gap without."], "caution": "Some of these results are doubtful; see the notes after them.", "values": {"host_band_gap_eV": 0.92, "stable_charges": [1, 0, -1], "transition_levels": [{"charges": "+1/0", "above_valence_band_eV": 0.13, "below_conduction_band_eV": 0.79}, {"charges": "0/-1", "above_valence_band_eV": 0.46, "below_conduction_band_eV": 0.46}]}, "structure": {"cell": {"a": 5.199}, "sites": [["Sr", "3c", 0, 0.5, 0.5], ["Bi", "1a", 0, 0, 0], ["N", "1b", 0.5, 0.5, 0.5]], "relaxed_in": "r²SCAN+rVV10", "starting_structure": "a calculated one from the Materials Project"}, "ground_state": {"method": "r²SCAN+rVV10", "program": "our DFT code", "energy_above_hull_meV_per_atom": 0, "magnetic_order": "none"}, "notes_on_the_results": {"notes": ["VASP then ran HSE06 on four of the defect's structures and on the perfect cell, with the atoms held. Those are the states that were stable in r²SCAN or might become so, and the hybrid hasn't tested any other charge. The valence-band top is the perfect cell's highest level, moved by HSE06's own step from its k-point to the true top, and the gap of 0.9 eV is HSE06's by our DFT code. These values leave out spin–orbit coupling, which narrows the ground state's gap by 0.21 eV. The step from the perfect cell's highest filled level to the valence-band top is 0.41 eV, by two HSE06 runs in our DFT code on r²SCAN+rVV10's structures: the perfect supercell at its one k-point, and the crystal's own cell on a k-mesh. Having only one k-point shifts that level, usually downwards through the exact exchange, and counting the step from it cancels that error.", "As the Fermi level rises through the gap, the defect's charge goes from +1 to 0, then −1. (+1/0) lies 0.13 eV above the valence-band top and 0.79 eV below the conduction-band bottom. (0/−1) lies 0.46 eV above the valence-band top and 0.46 eV below the conduction-band bottom.", "Counting from the valence-band top, the study from r²SCAN+rVV10's energies, in the same gap, has (+1/0) at 0.08 eV; (0/−1) at 0.45 eV.", "At a charge of −1, it has 7 Sr at 2.78 to 3.77 Å, where Bi had 12 Sr at 3.68 Å (of which 5 Sr are now 3.95 to 4.54 Å away), and lies 0.9 Å off the site. At a charge of 0, with one unpaired electron and 78% of the atoms' spin on one C, it has 6 Sr at 2.82 to 3.49 Å, where Bi had 12 Sr at 3.68 Å (of which 6 Sr are now 3.96 to 4.60 Å away), and lies 1.0 Å off the site. At a charge of +1, with two unpaired electrons and 77% of the atoms' spin on one C, it has 6 Sr at 2.87 to 3.66 Å, where Bi had 12 Sr at 3.68 Å (of which 6 Sr are now 3.99 to 4.64 Å away), and lies 0.9 Å off the site.", "At a charge of +1 at least one starting structure didn't settle, or rearranged the whole cell, and is left out.", "The remaining notes are on the crystal's structure and ground state.", "Learned potentials relaxed some other structures of this formula and put them higher, and DFT didn't calculate them, so one may still be lower."]}, "run_times": {"this_property": ["Our DFT code, r²SCAN single point, 2 runs (5 atoms): 5 s (54 k-points) and 6 s (256 k-points) on 4 vCPUs (AMD EPYC).", "Our DFT code, r²SCAN single point with band energies, 3 runs (5 atoms): from 5 s (256 k-points, bands at 2 k-points) to 10 s (256 k-points, bands at 44 k-points) on 4 vCPUs (AMD EPYC), summing to 21 s.", "Our DFT code, HSE06 single point (5 atoms, 108 k-points): 14 s on 16 vCPUs (AMD EPYC).", "Our DFT code, r²SCAN DFPT Γ-point phonons, permittivity and Born charges with their ground state (5 atoms, 256 k-points, 2,048-point k-mesh for the density and further k-points of its own for the field's response): 26 s on 16 vCPUs (AMD EPYC).", "pydefect, finite-size charge corrections, 19 runs: 2 to 3 s each on 4 vCPUs (AMD EPYC), summing to 49 s.", "Our DFT code, HSE06 single point of the perfect supercell for the step to the valence-band top (50 atoms, 1 k-point): 59 s on 16 vCPUs (Intel Xeon).", "Our DFT code, HSE06 single point with band edges for the step to the valence-band top (5 atoms, 125 k-points): 19 s on 16 vCPUs (Intel Xeon).", "Its runs, timed or not, include those on the perfect crystal, and the semilocal search for the defect's structures."]}}